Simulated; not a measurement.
{"formula": "Ba4TiSn3Si12O36", "space_group": "P312", "property": "refractive index and optical absorption", "method": {"name": "r²SCAN by independent particles, moved to HSE06's gap, without excitons, local fields, phonons or spin–orbit coupling", "program": "dft", "known_error": "In our tests on 54 crystals with direct gaps over 1.2 eV, it missed the refractive index measured below the gap by 3% on average, while Abbe numbers were about a quarter too high, and absorption near the edge was often only half the measured."}, "notes": ["The onsets share the error of HSE06's gap. In our tests on 35 oxides of early transition metals to which it gave over 4 eV, HSE06's gap was always wider than the measured one, mostly an edge of absorption, by 1.0 eV on average.", "The remaining notes are on the crystal's structure and ground state.", "In a wide-gap oxide of Ti, V, Nb, Ta, Mo or W, the gap in r²SCAN is typically 0 to 15% below the measured edge of absorption, by our tests."], "structure": {"cell": {"a": 6.728, "c": 19.732}, "sites": [["Ba", "1a", 0, 0, 0], ["Ba", "1b", 0, 0, 0.5], ["Ba", "2g", 0, 0, 0.2483], ["Ti", "1c", "1/3", "2/3", 0], ["Sn", "1d", "1/3", "2/3", 0.5], ["Sn", "2h", "1/3", "2/3", 0.2488], ["Si", "6l", 0.4491, 0.0478, 0.1224], ["Si", "6l", 0.4469, 0.0498, 0.6257], ["O", "6l", 0.0848, 0.4112, 0.1914], ["O", "6l", 0.0874, 0.4095, 0.5575], ["O", "6l", 0.088, 0.4088, 0.6937], ["O", "6l", 0.0986, 0.4217, 0.0558], ["O", "6l", 0.4167, 0.1389, 0.3742], ["O", "6l", 0.4156, 0.1412, 0.8788]], "relaxed_in": "r²SCAN", "starting_structure": "a calculated one from the Materials Project"}, "values": {"refractive_index_at_long_wavelengths": 1.65, "electronic_permittivity": 2.72, "refractive_index_at_589_nm": 1.67, "refractive_index_at_589_nm_by_polarisation": {"across c": 1.67, "along c": 1.66}, "birefringence_at_long_wavelengths": 0.009, "birefringence_at_589_nm": 0.008, "abbe_number": 58, "onset_of_direct_absorption_at_1_per_μm_eV": 5.32, "onset_above_band_gap_eV": 0.02, "onset_of_direct_absorption_at_10_per_μm_eV": 5.55, "direct_absorption_at_589_nm_per_μm": 0, "efficiency_of_an_ideal_solar_cell_0.5_μm_thick_by_direct_absorption_percent": 0.0}, "ground_state": {"method": "r²SCAN", "program": "dft", "energy_above_hull_meV_per_atom": 0, "magnetic_order": "none"}, "notes_on_the_results": {"notes": ["Every transition is moved up by 1.36 eV, which makes the least direct gap 5.32 eV, as in HSE06. The band gap in HSE06 is 5.30 eV, and without phonons nothing is absorbed between the two. The calculated cell is nearly 2 copies of a smaller one, whose bands it folds together, so the least direct gap here may be an indirect gap of that smaller cell.", "The transition across r²SCAN's least direct gap, at M in this cell's folded zone, is weak: its Kane energy 2|p|²/m is 0.10 eV, as a mean over polarisations (0.02 across c and 0.27 along c). That is summed over the 2 transitions within about 0.03 eV of the lowest. No transition at that point up to 3.0 eV higher has a mean Kane energy of 1 eV.", "The polarisations' onsets lie close together: their spread, from where one reaches 1 per μm to where all do, is 0.03 eV.", "Up to 12 eV, the mean ε₂, smoothed by 0.1 eV, has peaks of 0.71 at 5.8 eV, 0.52 at 6.5 eV, 1.6 at 8.9 eV and 2.7 at 10.7 eV."]}, "run_times": {"this_property": ["HSE06 single point with band energies (56 atoms, 9 k-points, bands at 4 k-points): 2.1 min on 16 vCPUs (AMD EPYC).", "r²SCAN single point with independent-particle optics (56 atoms, 48 k-points, 370 bands, k·p interpolation between the k-points): 68 s on 16 vCPUs (AMD EPYC).", "r²SCAN single point with independent-particle optics (56 atoms, 48 k-points, 1 k-point for the optics, 120 empty bands): 52 s on 16 vCPUs (AMD EPYC).", "Together these used 65 vCPU-minutes."]}}